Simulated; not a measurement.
{"formula": "CaPd2Au5", "space_group": "Pbam", "property": "Mössbauer parameters", "of": {"nucleus": "197Au"}, "method": {"name": "r²SCAN", "program": "dft", "known_error": "Those of linear gold(I) were 11 to 38% too small, and those of square-planar gold(III) up to 1.9 mm/s off, most of all where the measured one is near zero."}, "notes": ["Spin–orbit coupling is left out, which can move the gradients at and beside Au. In our tests it moved some heavy elements' by next to nothing, and Bi's in Bi₂Se₃ by over half."], "structure": {"cell": {"a": 5.832, "b": 11.689, "c": 4.148}, "sites": [["Ca", "2a", 0, 0, 0], ["Pd", "4h", 0.2416, 0.3735, 0.5], ["Au", "2c", 0, 0.5, 0], ["Au", "4g", 0.0011, 0.7507, 0], ["Au", "4h", 0.2453, 0.6285, 0.5]], "relaxed_in": "r²SCAN", "starting_structure": "a calculated one from the Alexandria database"}, "values": {"sites": {"Au1": {"isomer_shift_mm_per_s": null, "quadrupole_splitting_mm_per_s": 2.21, "Vzz_1e21_V_per_m2": 20.6, "asymmetry": 0.29, "Vzz_axis": "towards a neighbouring Ca"}, "Au2": {"isomer_shift_mm_per_s": null, "quadrupole_splitting_mm_per_s": 1.07, "Vzz_1e21_V_per_m2": 10.1, "asymmetry": 0.04, "Vzz_axis": "along its bonds to Au and Ca"}, "Au3": {"isomer_shift_mm_per_s": null, "quadrupole_splitting_mm_per_s": -0.99, "Vzz_1e21_V_per_m2": -8.91, "asymmetry": 0.57, "Vzz_axis": "at 46° to its shortest bond (to Pd)"}}}, "ground_state": {"method": "r²SCAN", "program": "dft", "energy_above_hull_meV_per_atom": 51, "magnetic_order": "none"}, "notes_on_the_results": {"notes": ["The parameters are for atoms at rest. Velocities are for the γ ray of 77.3 keV. The splitting has the sign of eQVzz, for the ground level's tabulated quadrupole moment Q of +547 mb (Stone, IAEA, INDC(NDS)-0833, 2021). A site's number counts its element's sites in the structure's order.", "At Au1 the isomer shift comes out as +1.63 mm/s.", "At Au2 the isomer shift comes out as +0.60 mm/s.", "At Au3 the isomer shift comes out as +1.34 mm/s.", "By Löwdin's projections in the DFT code, Au1's d orbitals hold 9.73 electrons, and dxy + dx²−y² − (dxz + dyz)/2 − dz² is +0.04, with z along the axis of Vzz; Au2's d orbitals hold 9.76 electrons, and dxy + dx²−y² − (dxz + dyz)/2 − dz² is +0.01, with z along the axis of Vzz; Au3's d orbitals hold 9.73 electrons, and dxy + dx²−y² − (dxz + dyz)/2 − dz² is 0.00, with z along the axis of Vzz. These counts move charge from anions to cations, so they compare only between sites with like neighbours, and to about 0.03 electron. A positive imbalance makes Vzz more positive, but uneven p orbitals, which aren't counted, often outweigh it.", "The isomer shift is against a source in Pt, from the density at the nucleus by a straight line that is fitted to the measured shifts of 12 sites. It misses those by nearly a fifth of their range, so the shift isn't given as a value."]}, "run_times": {"this_property": ["r²SCAN single point with electric field gradients (16 atoms, 640 k-points): 4.5 min on 4 vCPUs (Intel Xeon).", "r²SCAN single point with electric field gradients on a coarser k-mesh as a check (16 atoms, 288 k-points): 1.8 min on 4 vCPUs (Intel Xeon).", "r²SCAN single point (16 atoms, 288 k-points): 28 s on 16 vCPUs (Intel Xeon).", "Together these used 32 vCPU-minutes."]}}